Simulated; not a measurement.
{"property": "core-level binding energies and their shifts (XPS)", "surface": "Ru(0001), with a quarter layer of O in hcp hollows (2×2)", "species": "HBr (hydrogen bromide), after a reaction on the surface. It is split into Br (bonded to the surface's Ru) and H (bonded to the surface's Ru). Within the adsorbate 1 Br–H bond opened.", "structure_from": "r²SCAN+rVV10 in our DFT code relaxed it, after a search with a learned potential. That search was for the whole adsorbate and met this product on the way, so other products may lie lower, and the barrier to it wasn't calculated. In that functional it lies at -2.06 eV from the clean slab and the free adsorbate.", "series": ["Core levels of the products of the adsorption of the hydrides of Ge, As, Se and Br on Ru(0001), with a quarter layer of O in hcp hollows (2×2), changing the element", "Core levels of the products of the adsorption of the hydrogen halides on Ru(0001), with a quarter layer of O in hcp hollows (2×2), changing the halogen", "Core levels of the products of the adsorption of HBr on metals with adsorbed O, changing the metal, with its usual cover of O", "Core levels of the products of the adsorption of HBr on the metals, nitrides and oxides that meet in selective deposition, changing the surface", "Core levels of the products of the adsorption of HBr on Ru(0001), changing how the surface is ended"], "slab": "The slab was cut from the bulk crystal, with 4 atomic layers. The lowest 2 are held at the bulk's places. Here its cell has 64 Ru, 4 O, Br and H in all, on 1.01 nm², which makes 0.99 of the added species per nm².", "definition": "A binding energy is the energy that takes one electron out of that atom's core shell, with the other electrons relaxed and the nuclei held, as in the main line of an X-ray photoelectron spectrum (XPS). It counts from the Fermi level. For a shift from a gas, the clean face's work function is added. A shift is this line less the other, so that a positive one is a higher binding energy. Its initial-state part is the change in the depth of the shell's Kohn–Sham level without a hole, and its final-state part is the rest, which is negative where the hole is better screened. Satellites, multiplets and vibrations are left out.", "method": "Plane-wave PAW DFT in VASP 6.6.1, in r²SCAN, RPBE and PBEsol, all on that one structure, with a cutoff of 450 eV, real-space projectors, Gaussian smearing of 0.15 eV, a shifted 3×3 mesh, and the Coulomb kernel cut off across the vacuum. The PAW files are Ru, O, Br_GW and H. Each energy is the difference of two self-consistent total energies, with and without the hole (ΔSCF). The hole is spherical and has no spin, and the rest of the core is frozen. The runs have no spin. The electron goes to the Fermi level. Our own classical correction, for a charge and its mirror image with the calculated dipole, takes out the repulsion of the hole's periodic images. Charges are Bader's, from critic2, and count the hole's own. They're only a rough guide to a shift, since a hole makes its atom's basin swell, and the border between two atoms of one element moves easily. So a species' gain of Bader electrons overstates what the hole draws from the slab, most of all where its atom is bonded to the surface. A bond here is a distance within about 0.4 Å of the sum of two covalent radii.", "scale": "The calculation gives only differences, so each functional is made to match one measured line of each element, which no shift depends on: Br 3d5/2 at 77.36 eV in HBr gas (as given by Beach, 1985); Ru 3d5/2 at 280 eV from the Fermi level in ruthenium (as given by the X-Ray Data Booklet).", "known_errors": "Our lab check was on faces of metals, clean and with atoms or small molecules. r²SCAN missed 19 measured shifts of the substrate's own top atoms by 0.07 eV on average, or 20% of their mean size (RPBE by 0.06 eV and PBEsol by 0.06 eV), and by 0.1 at most, and had the right sign in 15 of the 15 of 0.2 eV or more. It missed 34 binding energies by 0.20 eV on average, or 0.05% (RPBE by 0.26 eV and PBEsol by 0.27 eV), and by 0.7 at most. In a change of those from one species or surface to another it missed by 0.29 eV, or 23% of the changes' mean size. That met our own marks. On the molecules by which we chose the PAW files, r²SCAN's shifts differed on average from those of all-electron PySCF, whose whole core relaxes, by 0.08 eV for Br (3%; 4 molecules; 0.01 eV in the final-state part alone) and 0.34 eV for Ru (5%; 3 molecules; 0.07 eV in the final-state part alone). In tests on Al, Cu or Ru, a line moved by 0.02 eV on average and 0.07 at most with the holes twice as far apart, at the same coverage (6 holes, in PBEsol); by 0.01 eV on average and 0.02 at most with a finer k-mesh (6 holes, in PBEsol); by 0.04 eV on average and 0.14 at most with a cutoff of 600 eV and exact projectors (6 holes, in r²SCAN). At the top of a tall species the holes' distance moved one by 0.11 eV. No thicker slab of a metal was tested. No shift of a surface species from a free molecule was checked against measurements, and such a one also has the error of the face's vacuum level. The lines are for this coverage, and include the field of the species in the other cells. In three PBEsol tests outside metals, a quarter of the coverage moved a line by 0.14 to 0.37 eV, or 14 to 27% of the species' change to the vacuum level. A line also depends on its structure: bonds 0.02 Å shorter moved one molecule's Hf 4f by 0.22 eV.", "substrate": {"about": "Its own lines are of a hole in a supercell of 96 atoms of the bulk crystal, at the slab's calculated lattice. The scales' crystals have lattices of their own, so even a pure metal's line can differ a little from the one that sets its scale.", "binding_energy_eV": {"Ru 3d5/2": {"r²SCAN": 279.99, "RPBE": 280.0, "PBEsol": 279.99}}, "clean_face's_work_function_eV": {"r²SCAN": 5.21, "RPBE": 5.02, "PBEsol": 5.3}, "work_function_with_the_species_in_r²SCAN_eV": 5.07}, "lines": [{"line": "Br 3d5/2", "atom": "Br1", "which_is": "Br, bonded to 3 Ru of the surface", "atoms_like_it_with_itself": 1, "bond_lengths_ang": {"surface Ru": [2.6, 2.6, 2.6]}, "height_over_the_clean_face's_outermost_heavy_atom_ang": 1.0, "binding_energy_eV": {"r²SCAN": 69.1, "RPBE": 69.21, "PBEsol": 69.21}, "shifts": [{"from": "free HBr's Br bonded to H", "eV": {"r²SCAN": -3.05, "RPBE": -3.13, "PBEsol": -2.84}, "initial-state_part_in_r²SCAN_eV": 1.11, "final-state_part_in_r²SCAN_eV": -4.16}], "in_r²SCAN": {"bader_charge_without_and_with_the_hole_e": [-0.29, 0.08], "species'_gain_of_bader_electrons_with_the_hole": 0.63, "correction_for_the_hole's_images_already_included_eV": -0.01}}, {"line": "Ru 3d5/2", "atom": "Ru2", "which_is": "surface Ru bonded to O and 9 Ru, and to Br of the species", "atoms_like_it_with_itself": 3, "bond_lengths_ang": {"O": [2.02], "Ru": "2.59 to 2.83", "species Br": [2.6]}, "height_over_the_clean_face's_outermost_heavy_atom_ang": -1.1, "binding_energy_eV": {"r²SCAN": 280.2, "RPBE": 280.18, "PBEsol": 280.19}, "shifts": [{"from": "the substrate's own line", "eV": {"r²SCAN": 0.21, "RPBE": 0.19, "PBEsol": 0.2}, "initial-state_part_in_r²SCAN_eV": 0.25, "final-state_part_in_r²SCAN_eV": -0.04}], "in_r²SCAN": {"bader_charge_without_and_with_the_hole_e": [0.3, -0.02], "correction_for_the_hole's_images_already_included_eV": 0.0}}, {"line": "Ru 3d5/2", "atom": "Ru3", "which_is": "surface Ru bonded to H and 9 Ru", "atoms_like_it_with_itself": 1, "bond_lengths_ang": {"H": [1.86], "Ru": "2.56 to 2.74"}, "height_over_the_clean_face's_outermost_heavy_atom_ang": -1.2, "binding_energy_eV": {"r²SCAN": 279.46, "RPBE": 279.48, "PBEsol": 279.49}, "shifts": [{"from": "the substrate's own line", "eV": {"r²SCAN": -0.54, "RPBE": -0.51, "PBEsol": -0.5}, "initial-state_part_in_r²SCAN_eV": -0.44, "final-state_part_in_r²SCAN_eV": -0.1}], "in_r²SCAN": {"bader_charge_without_and_with_the_hole_e": [0.06, -0.24], "correction_for_the_hole's_images_already_included_eV": 0.0}}, {"line": "Ru 3d5/2", "atom": "Ru4", "which_is": "surface Ru bonded to H, O and 9 Ru", "atoms_like_it_with_itself": 2, "bond_lengths_ang": {"H": [1.87], "O": [2.02], "Ru": "2.55 to 2.84"}, "height_over_the_clean_face's_outermost_heavy_atom_ang": -1.1, "binding_energy_eV": {"r²SCAN": 280.08, "RPBE": 280.07, "PBEsol": 280.06}, "shifts": [{"from": "the substrate's own line", "eV": {"r²SCAN": 0.09, "RPBE": 0.07, "PBEsol": 0.06}, "initial-state_part_in_r²SCAN_eV": 0.15, "final-state_part_in_r²SCAN_eV": -0.06}], "in_r²SCAN": {"bader_charge_without_and_with_the_hole_e": [0.28, -0.05], "correction_for_the_hole's_images_already_included_eV": 0.0}}], "agreement_of_the_functionals": {"shifts_whose_sign_they_agree_on": 3, "shifts_whose_sign_they_disagree_on": 0, "other_shifts_within_0.1_eV_of_zero_in_one_or_more": 1, "their_mean_span": "0.09 eV, or 9% of the shifts' mean size"}, "clean_face's_top_atoms'_binding_energies_in_r²SCAN_eV": ["Ru bonded to O and 9 Ru, 1.1 Å deep: 280.10", "Ru bonded to 9 Ru, 1.2 Å deep: 279.49", "Ru bonded to 12 Ru, 3.2 Å deep: 280.20"], "structure": {"about": "In Å, with z along the outward normal. The atoms with lines are numbered, and the rest of the species and the slab's nearest atoms follow.", "cell_ang": [[10.788, 0.0, 0.0], [-5.394, 9.343, 0.0], [0.0, 0.0, 19.0]], "atoms": ["Br1 0.00 0.00 0.00", "Ru2 0.00 -1.50 -2.12", "Ru3 2.70 -1.57 -2.21", "Ru4 5.41 -1.48 -2.09", "H 3.98 -0.84 -1.08", "O 0.00 -3.18 -1.01", "O 5.42 -3.16 -0.98", "Ru 6.66 0.74 -2.15", "Ru 2.70 -3.13 -4.23", "Ru 4.07 -0.76 -4.22", "Ru 4.13 0.76 -2.10", "Ru 1.32 -0.76 -4.23", "Ru -1.33 -0.76 -4.22", "Ru -1.31 0.76 -2.12", "Ru 1.30 0.77 -2.12", "Ru 6.71 -0.76 -4.24", "Ru 8.06 -1.56 -2.23", "Ru 0.00 -3.11 -4.26", "Ru 1.44 -3.93 -2.14", "Ru 3.97 -3.93 -2.13", "Ru 5.40 -3.11 -4.28", "Ru -1.43 -3.93 -2.14", "Ru 6.83 -3.94 -2.14", "O 8.03 1.61 -1.01", "O 2.74 1.64 -1.00"]}, "run_times": ["the ground state of a slab in VASP, in PBEsol and then RPBE and then r²SCAN (70 atoms): 1,233 s on 16 vCPUs (AMD EPYC).", "a core hole of a slab in VASP, in PBEsol and then RPBE and then r²SCAN, 4 runs (70 atoms): 1,221 to 2,214 s each on 16 vCPUs (AMD EPYC, Intel Xeon)."]}